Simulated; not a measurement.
{"formula": "Sc2MgZr5", "space_group": "Amm2", "property": "a calculation that gave no result", "of": {"calculation": "magnetocrystalline anisotropy", "settings": {"functional": "r2SCAN", "self-consistent": false}}, "method": {"name": "magnetocrystalline anisotropy, for the crystal as relaxed in r²SCAN", "program": "dft"}, "caution": "The crystal's structure or ground state is in some doubt; see the notes after the results.", "structure": {"cell": {"a": 5.137, "b": 6.471, "c": 11.29}, "sites": [["Sc", "2a", 0, 0, 0], ["Sc", "2b", 0.5, 0, 0.3347], ["Mg", "2a", 0, 0, 0.4995], ["Zr", "2b", 0.5, 0, 0.8339], ["Zr", "4d", 0, 0.2434, 0.7529], ["Zr", "4e", 0.5, 0.2495, 0.0869]], "relaxed_in": "r²SCAN", "starting_structure": "a calculated one from the Open Quantum Materials Database"}, "ground_state": {"method": "r²SCAN", "program": "dft", "energy_above_hull_meV_per_atom": 83, "magnetic_order": "ferromagnetic", "kind_of_order_is_decided_in_this_method": false}, "notes_on_the_results": {"notes": ["The anisotropy is not settled, since the spins' response to spin–orbit coupling could not be solved.", "The remaining notes are on the crystal's structure and ground state.", "The magnetic order is undecided, since the lowest states are too close to rank with confidence. DFT often gives a metal weak moments that the real one lacks, so this one's may not be real."]}, "run_times": {"this_calculation": ["r²SCAN single point with force-theorem magnetic anisotropy, stopped by an error (8 atoms, 216 k-points, spin-polarised): 44 s on 16 vCPUs (AMD EPYC)."]}}